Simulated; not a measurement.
{"formula": "Nb3SBr7", "space_group": "P3m1", "property": "refractive index and optical absorption", "method": {"name": "r²SCAN+rVV10 by independent particles, moved to HSE06's gap, without excitons, local fields, phonons or spin–orbit coupling", "program": "dft", "known_error": "In our tests on 54 crystals with direct gaps over 1.2 eV, it missed the refractive index measured below the gap by 3% on average, while Abbe numbers were about a quarter too high, and absorption near the edge was often only half the measured."}, "notes": ["Local fields would lower the index and the absorption most for light polarised perpendicular to its layers. In our tests on four layered semiconductors, that index less the one within the layers was 0.2 to 0.6 too high, so a large birefringence may be half the real one, and a small one many times too small or of the wrong sign.", "The onsets share the error of HSE06's gap. We have no test on such crystals, and in our tests on other compounds of early transition metals HSE06 was usually wider than the measured gap, mostly an edge of absorption, by 0.4 to 1.0 eV."], "caution": "The crystal's structure or ground state is in some doubt; see the notes after the results.", "values": {"refractive_index_at_long_wavelengths": 2.64, "electronic_permittivity": 7.01, "refractive_index_at_589_nm": 2.74, "refractive_index_at_589_nm_by_polarisation": {"across c": 2.47, "along c": 3.28}, "birefringence_at_long_wavelengths": 0.35, "birefringence_at_589_nm": 0.81, "abbe_number": null, "onset_of_direct_absorption_at_1_per_μm_eV": 1.6, "onset_above_band_gap_eV": 0.0, "onset_of_direct_absorption_at_10_per_μm_eV": 1.88, "direct_absorption_at_589_nm_per_μm": 5.5, "efficiency_of_an_ideal_solar_cell_0.5_μm_thick_by_direct_absorption_percent": 30.2}, "structure": {"cell": {"a": 7.114, "c": 6.32}, "sites": [["Nb", "3d", 0.1347, 0.8653, 0], ["S", "1a", 0, 0, 0.2729], ["Br", "1b", "1/3", "2/3", 0.7775], ["Br", "3d", 0.5017, 0.4983, 0.2283], ["Br", "3d", 0.8308, 0.1692, 0.7324]], "relaxed_in": "r²SCAN+rVV10", "starting_structure": "a calculated one from the Materials Project"}, "ground_state": {"method": "r²SCAN+rVV10", "program": "dft", "energy_above_hull_meV_per_atom": 0, "magnetic_order": "none"}, "notes_on_the_results": {"notes": ["Every transition is moved up by 0.65 eV, which makes the least direct gap 1.60 eV, as in HSE06. That is also its band gap.", "The transition across r²SCAN+rVV10's least direct gap, at M, is weak: its Kane energy 2|p|²/m is 0.08 eV, as a mean over polarisations (0.11 across c and 0.01 along c). The first transition at that point whose mean Kane energy is 1 eV or more lies 2.18 eV higher.", "The polarisations' onsets lie close together: their spread, from where one reaches 1 per μm to where all do, is 0.05 eV.", "Up to 9 eV, the mean ε₂, smoothed, has 5 peaks, of which the lowest in energy and the most prominent are 3.0 at 1.9 eV, 8.3 at 4.0 eV, 4.6 at 5.6 eV and 8.6 at 7.0 eV.", "Light of 589 nm lies above the direct gap, so the index there is the real part of a complex one, which we haven't tested and which can change fast with the wavelength. The mean index doesn't rise from 656 nm to 486, where it is 2.96 and 2.80, so it has no Abbe number.", "The mean indices, the absorption, its onsets and the efficiency are from n and k averaged over the three principal polarisations, whose permittivities are the eigenvalues of the complex tensor. The electronic permittivity is the mean of those eigenvalues in the static limit, and so needn't be the mean index squared. At 589 nm the three polarisations have indices of 2.47, 2.47 and 3.28, and coefficients 4πk/λ of 8.1, 8.1 and 0.39 per μm. Where the polarisations differ much, a real film or powder can be far from their mean, depending on its grains' size and orientation.", "Sunlight (AM1.5G) offers 25.3 mA/cm² above the band gap of 1.60 eV, of which a film 500 nm thick on a mirror, with no reflection at its front, absorbs 25.1. With only the radiative loss of a perfect absorber with that gap, a film's efficiency would be 30.2%.", "The remaining notes are on the crystal's structure and ground state.", "At its size, the gap in r²SCAN+rVV10 is typically 20 to 40% too narrow, by our tests, and can be under half the real one."]}, "run_times": {"this_property": ["HSE06 single point with band energies (11 atoms, 80 k-points, bands at 5 k-points): 41 s on 16 vCPUs (AMD EPYC).", "r²SCAN+rVV10 single point with independent-particle optics, 2 runs (11 atoms, 150 k-points): 37 s (1 k-point for the optics, 32 empty bands) and 5.3 min (66 empty bands) on 4 vCPUs (AMD EPYC).", "Together these used 35 vCPU-minutes."]}}